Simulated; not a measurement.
{"formula": "V13Fe2", "space_group": "P-1", "property": "orbital make-up of the electronic states", "method": {"name": "r²SCAN, with Löwdin's projections of the states", "program": "our DFT code", "known_error": "In our tests on 61 crystals, our DFT code and VASP agreed within 0.05 eV on a centre and 1 point on a share nine times in ten, but another choice of orbitals often changes a share by 10 to 60% of itself, and typically moves a centre by 0.1 eV, or by 0.3 for an early metal's d and 0.7 for a metal's p."}, "notes": ["Our DFT code projects the states on free atoms' orbitals, made orthogonal by Löwdin's method, and our own script averages over energy, so counts and shares are approximate.", "A shell's centre is the mean energy of the middle 80% of its filled states, over all its element's atoms, and its marks are the means around their 10% and 90% points. Its count includes its share of the bonds, so a formally empty shell has one too.", "Energies are from the Fermi level, and states are counted down to −12 eV, or −17 for V 3d. A shell may have gaps between its marks, so its centre is a mean and needn't be a level. Weight in a distant band can pull a mark far out, and the centre too.", "Densities of states are of both spins, and are converged to about 5%, except beside narrow peaks and in dips. Those at the Fermi level are averaged over about 0.1 eV, so beside a steep edge they take in its tail.", "The rest of the states lies in shells that aren't named, such as most elements' outer s, or in no orbital, as between the atoms. Most metals' empty p shells aren't projected on, so their neighbours' counts and shares take in part of that weight.", "The remaining notes are on the crystal's structure and ground state.", "r²SCAN puts the magnetic metals Cr, Fe and Co too low in energy beside many of their compounds, so one that has been made can seem unstable, most of all where that element is among its competing phases.", "r²SCAN can give a metal moments that are too large, or that the real one lacks, and can choose the wrong order."], "structure": {"cell": {"a": 4.903, "b": 6.585, "c": 6.607, "alpha": 66.2, "beta": 82.08, "gamma": 81.65}, "sites": [["V", "1a", 0, 0, 0], ["V", "2i", 0.0666, 0.7313, 0.3999], ["V", "2i", 0.1955, 0.2054, 0.1972], ["V", "2i", 0.2688, 0.9358, 0.5994], ["V", "2i", 0.3268, 0.6652, -0.0005], ["V", "2i", 0.4102, 0.4028, 0.3932], ["V", "2i", 0.4642, 0.1364, 0.8002], ["Fe", "2i", 0.1337, 0.4671, 0.7988]], "relaxed_in": "r²SCAN", "starting_structure": "a calculated one from the Alexandria database"}, "values": {"filled_shells": {"V 3d": {"electrons_per_atom": 4.0, "centre_eV": -1.53, "lower_mark_eV": -3.2, "upper_mark_eV": -0.3}, "Fe 3d": {"electrons_per_atom": 6.9, "centre_eV": -2.2, "lower_mark_eV": -3.4, "upper_mark_eV": -0.8}}, "states_at_the_fermi_level_per_eV_per_atom": 0.97, "mean_states_per_eV_per_atom_in_ranges_from_the_fermi_level": {"−1.5 to 0 eV": 1.53, "−0.3 to 0 eV": 1.21, "0 to 0.3 eV": 0.83, "0 to 1.5 eV": 0.9}, "shares_at_the_fermi_level_percent": {"V 3d": 81, "Fe 3d": 5, "the rest": 14}, "states_at_the_fermi_level_per_eV_per_atom_of_its_element": {"V 3d": 0.9, "Fe 3d": 0.39}}, "ground_state": {"method": "r²SCAN", "program": "our DFT code", "energy_above_hull_meV_per_atom": 6, "magnetic_order": "ferrimagnetic"}, "notes_on_the_results": {"notes": ["Within 1.5 eV of the Fermi level the density of states, per eV and atom and averaged over about 0.1 eV, is highest (1.81) at −0.60 eV. Within 1.5 eV of the Fermi level it is lowest (0.69) at +0.40 eV."]}, "run_times": {"this_property": ["Our DFT code, r²SCAN single point with density of states (15 atoms, 288 k-points, 1,694-point k-mesh for the density of states, spin-polarised): 3.5 min on 16 vCPUs (AMD EPYC)."]}}